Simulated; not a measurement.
{"formula": "Na2Cr2SnS6", "space_group": "C2/m", "property": "orbital make-up of the electronic states", "method": {"name": "r²SCAN, with Löwdin's projections of the states", "program": "our DFT code", "known_error": "In our tests on 61 crystals, our DFT code and VASP agreed within 0.05 eV on a centre and 1 point on a share nine times in ten, but another choice of orbitals often changes a share by 10 to 60% of itself, and typically moves a centre by 0.1 eV, or by 0.3 for an early metal's d and 0.7 for a metal's p."}, "notes": ["Our DFT code projects the states on free atoms' orbitals, made orthogonal by Löwdin's method, and our own script averages over energy, so counts and shares are approximate.", "A shell's centre is the mean energy of the middle 80% of its filled states, over all its element's atoms, and its marks are the means around their 10% and 90% points. Its count includes its share of the bonds, so a formally empty shell has one too.", "Energies are from the valence-band top, and states are counted down to −17 eV. A shell may have gaps between its marks, so its centre is a mean and needn't be a level. Weight in a distant band can pull a mark far out, and the centre too.", "The shares of the highest filled and the lowest empty state are means over any states that are degenerate with them. Those within 0.3 eV can differ, since a flatter band nearby can outweigh that state.", "The rest of the states lies in shells that aren't named, such as most elements' outer s, or in no orbital, as between the atoms. Most metals' empty p shells aren't projected on, so their neighbours' counts and shares take in part of that weight.", "These states are calculated without spin–orbit coupling, which would split Sn 5p.", "The remaining notes are on the crystal's structure and ground state.", "r²SCAN can choose the wrong magnetic order, or give one to a crystal that really has none."], "caution": "The crystal's structure or ground state is in some doubt; see the notes after the results.", "structure": {"cell": {"a": 6.196, "b": 10.813, "c": 6.983, "beta": 106.71}, "sites": [["Na", "4g", 0, 0.1638, 0], ["Cr", "4h", 0, 0.3328, 0.5], ["Sn", "2c", 0, 0, 0.5], ["S", "4i", 0.2791, 0, 0.296], ["S", "8j", 0.2386, 0.1753, 0.7014]], "relaxed_in": "r²SCAN", "starting_structure": "a calculated one from the Alexandria database"}, "values": {"filled_shells": {"Cr 3d": {"electrons_per_atom": 4.7, "centre_eV": -1.63, "lower_mark_eV": -4.6, "upper_mark_eV": -0.3}, "Sn 5s": {"electrons_per_atom": 1.2, "centre_eV": -7.7, "lower_mark_eV": -13.3, "upper_mark_eV": -3.9}, "Sn 5p": {"electrons_per_atom": 2.0, "centre_eV": null, "lower_mark_eV": null, "upper_mark_eV": -1.9}, "S 3p": {"electrons_per_atom": 4.8, "centre_eV": -2.19, "lower_mark_eV": -4.3, "upper_mark_eV": -0.4}}, "shares_within_0.3_eV_of_the_valence_band_top_percent": {"S 3p": 68, "Cr 3d": 29, "Sn 5p": 1, "the rest": 2}, "shares_within_0.3_eV_of_the_conduction_band_bottom_percent": {"S 3p": 35, "Cr 3d": 35, "Sn 5s": 21, "the rest": 9}, "shares_of_the_highest_filled_state_percent": {"S 3p": 97, "Sn 5p": 1, "the rest": 2}, "shares_of_the_lowest_empty_state_percent": {"S 3p": 32, "Cr 3d": 31, "Sn 5s": 26, "the rest": 10}}, "ground_state": {"method": "r²SCAN", "program": "our DFT code", "energy_above_hull_meV_per_atom": 0, "magnetic_order": "antiferromagnetic"}, "notes_on_the_results": {"notes": ["Part of Sn 5p lies far down, among the s bands, which pull its lower mark down to −12.4 eV, and can pull its centre too, which comes out at −6.16 eV, so neither is given as a value.", "The remaining notes are on the crystal's structure and ground state.", "Without a U, the gap in r²SCAN of a compound with moments on an open d shell can be several times too narrow."]}, "run_times": {"this_property": ["Our DFT code, r²SCAN single point with density of states (22 atoms, 60 k-points, 450-point k-mesh for the density of states, spin-polarised): 2.2 min on 16 vCPUs (Intel Xeon)."]}}